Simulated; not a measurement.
{"formula": "Pd7Cu2Ag3", "space_group": "Fmmm", "property": "electric field gradients and quadrupole couplings", "method": {"name": "r²SCAN", "program": "our DFT code", "known_error": "In our tests on 74 crystals, 83 quadrupole couplings of various elements lay typically 10% from the measured ones, and within 25% four times in five, though small ones can be far off."}, "notes": ["The gradients are for atoms at rest. Vzz is the tensor's principal value of largest size. A coupling is the size of eQVzz/h, for the isotope's tabulated quadrupole moment Q (Stone, IAEA, INDC(NDS)-0833, 2021). A site's number counts its element's sites in the structure's order."], "caution": "Some of these results are doubtful; see the notes after them.", "structure": {"cell": {"a": 5.51, "b": 7.889, "c": 16.504}, "sites": [["Pd", "4a", 0, 0, 0], ["Pd", "8f", 0.25, 0.25, 0.25], ["Pd", "16j", 0.25, 0.25, 0.0852], ["Cu", "8i", 0, 0, 0.3338], ["Ag", "4b", 0, 0, 0.5], ["Ag", "8i", 0, 0, 0.1692]], "relaxed_in": "r²SCAN", "starting_structure": "a calculated one from the Alexandria database"}, "values": {"sites": {"Pd1": {"Vzz_1e21_V_per_m2": null}, "Pd2": {"Vzz_1e21_V_per_m2": -2.15, "asymmetry": 0.09, "isotope": "105Pd", "quadrupole_coupling_size_MHz": 34.3, "highest_NQR_line_MHz": 10.3}, "Pd3": {"Vzz_1e21_V_per_m2": -2.8, "asymmetry": 0.14, "isotope": "105Pd", "quadrupole_coupling_size_MHz": 44.7, "highest_NQR_line_MHz": 13.4}, "Cu": {"Vzz_1e21_V_per_m2": -1.09, "asymmetry": 0.06, "Vzz_axis": "along b", "isotope": "63Cu", "quadrupole_coupling_size_MHz": 5.8, "highest_NQR_line_MHz": 2.9}, "Ag1": {"Vzz_1e21_V_per_m2": 1.78, "asymmetry": 0.02}, "Ag2": {"Vzz_1e21_V_per_m2": -2.02, "asymmetry": 0.66}}}, "ground_state": {"method": "r²SCAN", "program": "our DFT code", "energy_above_hull_meV_per_atom": 42, "magnetic_order": "none"}, "notes_on_the_results": {"notes": ["In 10²¹ V/m², Vzz comes out as +0.47 (asymmetry 0.90) at Pd1. That isn't given as a value, since it changes much with the k-points.", "By Löwdin's projections, Cu's d orbitals hold 9.81 electrons, and dxy + dx²−y² − (dxz + dyz)/2 − dz² is 0.00, with z along the axis of Vzz. These counts move charge from anions to cations, so they compare only between sites with like neighbours, and to about 0.03 electron. A positive imbalance makes Vzz more positive, but uneven p orbitals, which aren't counted, often outweigh it.", "The gradient at Pd2 and Pd3 is what is left of large parts that cancel. In our repeats of gradients over 0.3 × 10²¹ V/m² that passed our other checks, our DFT code's and VASP's sizes differed by over a quarter at 3 of 36 sites of Pd and 12 of 55 of Pt.", "At Pd2, Pd3, Ag1 and Ag2, a coarser mesh of k-points may change the gradient by up to a quarter, or by 0.04 × 10²¹ V/m² where it is small.", "Where the asymmetry is near 1, Vzz's sign and axis say little."]}, "run_times": {"this_property": ["Our DFT code, r²SCAN single point with electric field gradients (12 atoms, 1,080 k-points): 59 s on 16 vCPUs (Intel Xeon).", "Our DFT code, r²SCAN single point with electric field gradients (12 atoms, 495 k-points): 83 s on 4 vCPUs (Intel Xeon).", "Our DFT code, r²SCAN single point (12 atoms, 495 k-points): 2.0 min on 4 vCPUs (Intel Xeon).", "Together these used 29 vCPU-minutes."]}}